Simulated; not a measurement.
{"formula": "Ca2Mg2GeSi", "space_group": "P4mm", "property": "point defect", "of": {"defect": "N on Si's site"}, "method": {"name": "r²SCAN supercell at one k-point, searched from several starting structures in PBEsol, corrected for its size, and set against HSE06's band edges", "program": "VASP 6.6.1, with our DFT code for the band edges and the permittivity, and pydefect 0.10.1 for the correction"}, "notes": ["N₂ is taken as no richer than at 1000 K and 1 bar, and all else is at 0 K.", "Only the nearest neighbours are listed, so longer bonds may be left out."], "caution": "Some of these results are doubtful; see the notes after them.", "structure": {"cell": {"a": 4.391, "c": 7.295}, "sites": [["Ca", "1a", 0, 0, 0], ["Ca", "1b", 0.5, 0.5, 0.3086], ["Mg", "2c", 0.5, 0, 0.6554], ["Ge", "1a", 0, 0, 0.4214], ["Si", "1b", 0.5, 0.5, 0.8853]], "relaxed_in": "r²SCAN", "starting_structure": "a calculated one from the Open Quantum Materials Database"}, "values": {"host_band_gap_eV": 0.5, "stable_charges": [1, 0], "transition_levels": [{"charges": "+1/0", "above_valence_band_eV": 0.36, "below_conduction_band_eV": 0.13}], "formation_energy_with_fermi_level_at_valence_band_top_eV": {"+1": 1.54, "0": 1.9}, "formation_energy_with_fermi_level_in_mid_gap_eV": 1.79, "growth_for_these_energies": {"favours_the_defect": "most", "chemical_potentials_from_elements_at_0_K_eV": {"N": -2.29, "Si": -1.17}, "in_equilibrium_with": ["the phases into which the crystal would decompose, in its place", "solid CaMgSi from the Materials Project", "solid CaMg₂ from the Materials Project", "solid Ca₅Si₂N₆ from the Materials Project", "solid CaMg₃SiN₄ from the Materials Project"]}, "unpaired_electrons": {"+1": 0, "0": 1}}, "ground_state": {"method": "r²SCAN", "program": "our DFT code", "energy_above_hull_meV_per_atom": 24, "magnetic_order": "none"}, "notes_on_the_results": {"notes": ["Charges from +1 to −1 were calculated, in a supercell of 48 atoms whose images lie 11.4 Å apart. There, at one mean-value k-point, away from Γ, VASP relaxed ten defect structures with PBEsol, and then, with r²SCAN, the best at each charge that the defect held. A relaxation stops, often at its first step in the second functional, once it is predicted to gain under 4 meV more in the first or 8 meV in the second, and that gain is counted. One that runs out of steps may have up to 50 meV left. The size correction (after Kumagai and Oba) uses a static permittivity of 23 to 27 by axis, from our DFT code's perturbation theory with r²SCAN. That functional gives this crystal a direct gap of only 0.32 eV, so the permittivity is a rough one, from a coarse k-mesh that avoids the points of high symmetry.", "Aligned by the mean electrostatic potential, HSE06's valence-band top lies 0.16 eV below r²SCAN's, and its conduction-band bottom 0.06 eV above r²SCAN's, whose gap is 0.27 eV with the supercell's settings. Unless it is said below, a deep level stays put while those edges move, so its depth changes by that edge's shift.", "At a charge of 0 the electron has a wide orbital made of the band's own states, so that electron's energy is counted from the conduction-band bottom, and moves with it from r²SCAN to HSE06.", "At a charge of +1, it has 4 Mg at 2.08 Å and 1 Ca at 2.63 Å, where Si had 4 Mg at 2.76 Å and 5 Ca at 3.09 to 3.22 Å (of which 5 Ca are now 4.04 to 4.70 Å away), and lies 1.5 Å off the site. At a charge of 0, with one unpaired electron and 38% of the atoms' spin on one N and one Ca, it has 4 Mg at 2.07 Å and 1 Ca at 2.53 Å, where Si had 4 Mg at 2.76 Å and 5 Ca at 3.09 to 3.22 Å (of which 5 Ca are now 4.04 to 4.75 Å away), and lies 1.6 Å off the site.", "These energies put the crystal 24 meV per atom above its competing phases of other formulas, which is within the functional's error, so it is taken as level with them, which narrows the chemical potentials' range or fixes them.", "At a charge of −1 the extra electrons spread widely from each of the search's usual starting structures that settled in PBEsol, whose conduction band lies too low. So four distorted starting structures were relaxed again at a k-point where that band lies 0.40 eV higher. None gave a settled structure with those electrons localised in the gap. A DX centre isn't ruled out.", "The remaining notes are on the crystal's structure and ground state.", "In r²SCAN, a gap as narrow as this crystal's is often half the real one, or less."], "on_the_method": {"known_error": "Twenty donors' levels were 0.15 eV from measured ones on average, but the seven deeper than 0.1 eV were 0.4 off and the worst 1.4; formation energies were 0.5 eV off for Schottky and Frenkel pairs, nearly all in halides, and a like calculation of neutral oxygen vacancies was 0.8 eV off."}}, "run_times": {"this_property": ["Our DFT code, r²SCAN single point (6 atoms, 64 k-points): 7 s on 4 vCPUs (Intel Xeon).", "Our DFT code, HSE06 single point with band energies, 6 runs (6 atoms, 108 k-points): from 31 s (bands at 4 k-points) to 97 s (bands at 6 k-points) on 16 vCPUs, summing to 6.1 min.", "Our DFT code, r²SCAN single point with band energies (6 atoms, 128 k-points, bands at 4 k-points): 9 s on 4 vCPUs (Intel Xeon).", "Our DFT code, r²SCAN DFPT permittivity and Born charges with their ground state (6 atoms, 75 k-points): 3.2 min on 4 vCPUs (Intel Xeon).", "Our DFT code, r²SCAN DFPT Γ-point phonons with their ground state (6 atoms, 75 k-points): 10 min on 4 vCPUs (Intel Xeon).", "pydefect, finite-size charge corrections, 9 runs: 2 s each on 4 vCPUs (AMD EPYC), summing to 18 s.", "Its runs, timed or not, include those on the perfect crystal, and any on an element, but not those behind its hull of competing phases."]}}